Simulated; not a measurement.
{"formula": "PtS2", "space_group": "P2_1/c", "property": "one free layer's structure and bands, and the energy to peel it off the crystal", "method": {"name": "r²SCAN+rVV10, with HSE06 for the gap that is marked so", "program": "dft", "known_error": "In our tests its exfoliation energies lay within the wide scatter of measurements for three crystals and 35% under the one measurement for a fourth, the gaps of 11 monolayers were on average a fifth narrower than tunnelling spectra give on a substrate (which itself narrows them), and the ionisation energies of three dichalcogenides were within 0.15 eV of the usual values on a substrate, so that with the narrow gaps their affinities came out 0.4 to 0.6 eV too large, while wide-gap BN's ionisation energy was 1.5 eV too small. Those tests were all without HSE06."}, "notes": ["X lies along the layer's a, and Y along its b.", "The layer's other figures leave out spin–orbit coupling.", "The layer was relaxed with about 14 Å of vacuum between its images, keeping its symmetry, and wasn't tested for distortions or unstable vibrations. Its cell is converged to about 0.3% by its stress, with any steps made between relaxations in fixed cells.", "The space group and the ground state are the bulk crystal's, as are the sizes of the errors in the later notes, though their warnings about the method hold for the layer too.", "The remaining notes are on the crystal's structure and ground state.", "The gap in r²SCAN+rVV10 is typically 20 to 30% too narrow, by our tests."], "caution": "Some of these results are doubtful; see the notes after them.", "structure": {"free_layer": {"layer_group_in_its_standard_setting": "p2_1/b11", "cell": {"a": 5.407, "b": 5.505, "gamma": 90.0}, "columns": ["element", "x", "y", "height_Å"], "atoms": [["Pt", 0.0, 0.0, 0.0], ["Pt", 0.5, 0.5, 0.0], ["S", 0.606, 0.8871, -0.648], ["S", 0.894, 0.3871, -0.648], ["S", 0.106, 0.6129, 0.648], ["S", 0.394, 0.1129, 0.648]], "relaxed_in": "r²SCAN+rVV10"}, "bulk_crystal": {"cell": {"a": 3.998, "b": 5.418, "c": 5.529, "beta": 102.62}, "sites": [["Pt", "2a", 0, 0, 0], ["S", "4e", 0.1643, 0.1062, 0.639]], "relaxed_in": "r²SCAN+rVV10", "starting_structure": "a calculated one from the Alexandria database"}}, "values": {"exfoliation_energy_meV_per_Å2": 25.7, "exfoliation_energy_meV_per_atom": 128, "layer_band_gap_eV": 2.21, "layer_gap_is_direct": null, "layer_least_direct_gap_eV": 2.22, "layer_least_direct_gap_at": "a point 0.9 of the way from Γ to X", "layer_band_gap_hse06_eV": 3.03, "layer_band_gap_with_spin_orbit_eV": 2.16, "layer_ionisation_energy_eV": 5.89, "layer_electron_affinity_eV": 3.68, "layer_magnetic_order": "none", "layer_thickness_between_outermost_nuclei_Å": 1.3, "layer_strain_when_freed_percent": {"least": -0.4, "greatest": -0.2}, "layer_spacing_in_the_crystal_Å": 3.9, "shortest_contact_between_layers_Å": 3.54}, "ground_state": {"method": "r²SCAN+rVV10", "program": "dft", "energy_above_hull_meV_per_atom": 65, "magnetic_order": "none"}, "notes_on_the_results": {"notes": ["The layer's gap comes out indirect, with its valence top at a point 0.8 of the way from Γ to X and its conduction bottom at a point 0.9 of the way from Γ to X, but by under 0.1 eV, too little for the method to settle.", "In HSE06, by the DFT code, at the same positions and without spin–orbit coupling, the layer's gap is 3.03 eV, direct or nearly so. The crystal's gap in HSE06 is 2.40 eV.", "In the DFT code's r²SCAN+rVV10, the layer's gap is 2.16 eV with spin–orbit coupling and 2.21 eV without.", "The shortest contact between the crystal's layers is Pt–S, which may be partly a chemical bond, unlike those in the van der Waals crystals of our tests.", "The remaining notes are on the crystal's structure and ground state.", "The crystal lies 65 meV per atom above another structure of this formula, a measured one (COD 1541044) in space group P-3m1."]}, "run_times": {"this_property": ["r²SCAN+rVV10 single point, 14 runs (6 atoms): from 6 s (140 k-points) to 10 s (20 k-points, cell with vacuum) on 4 vCPUs (AMD EPYC), summing to 1.9 min.", "r²SCAN+rVV10 relaxation in a fixed cell, 4 runs (6 atoms, 20 k-points, cell with vacuum): from 12 s to 16 s (both of those: 5 steps) on 4 vCPUs (AMD EPYC), summing to 56 s.", "r²SCAN+rVV10 single point with band energies, 6 runs (6 atoms): from 7 s (20 k-points, bands at 68 k-points, cell with vacuum) to 11 s (20 k-points, bands at 56 k-points, cell with vacuum) on 16 vCPUs (AMD EPYC), summing to 51 s.", "HSE06 single point with band energies, 2 runs (6 atoms, bands at 7 k-points): 11 s (84 k-points) and 15 s (18 k-points) on 16 vCPUs (AMD EPYC).", "r²SCAN+rVV10+SOC single point with band energies (6 atoms, 18 k-points, bands at 15 k-points): 10 s on 16 vCPUs (AMD EPYC).", "Together these used 35 vCPU-minutes."]}}